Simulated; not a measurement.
{"formula": "TaMoSb", "space_group": "P4/nmm", "property": "optical response and colour of a metal", "method": {"name": "r²SCAN+rVV10", "program": "dft", "known_error": "In our tests on 21 metals, its reflectance near 633 nm missed the measured one by 4 percentage points in the median, but by 19 to 28 in copper, TiN and AuAl₂, and in an earlier test by 38 in VN."}, "notes": ["The spectrum is that of independent particles, without local fields or spin–orbit coupling. The free electrons' damping isn't calculated, but taken as 0.1 eV. The transitions between bands are smeared by 0.1 eV, and their lifetimes, which would smooth peaks and dips, are left out.", "A reflectance is a flat surface's at normal incidence, and the colour is that of its mirror reflection in daylight. They and ε are means over polarisations. The film is free-standing and has that mean ε, and the sunlight is AM1.5G. The sphere is far smaller than the wavelength, and a value for a range is a mean over photon energy. The dip is the lowest clear local minimum from 390 to 750 nm, and its place is only rough.", "Local fields would change ε most for light polarised perpendicular to its layers.", "The lowest plasmon is taken as the first energy at which ε₁ rises through zero with an ε₂ under 2, or under 5 if that zero is sharp. The strongest peak of energy loss can lie far higher. Over 8 eV ε₁ often grazes zero, so the plasmon can be many eV wide, and another zero could have counted. Its energy hasn't been tested against measurement."], "structure": {"origin_choice": 2, "cell": {"a": 3.329, "c": 10.694}, "sites": [["Ta", "2c", 0.25, 0.25, 0.0779], ["Mo", "2c", 0.25, 0.25, 0.7842], ["Sb", "2c", 0.25, 0.25, 0.3622]], "relaxed_in": "r²SCAN+rVV10", "starting_structure": "a calculated one from the Alexandria database"}, "values": {"unscreened_plasma_energy_of_free_electrons_eV": 2.98, "least_unscreened_plasma_energy_over_polarisations_eV": 2.4, "polarisation_of_plasmon_and_onset": "across c", "lowest_plasmon_eV": 20.42, "interband_onset_eV": null, "reflectance_percent": {"450 nm": 47, "550 nm": 57, "633 nm": 57, "650 nm": 56}, "permittivity_at_633_nm": {"ε1": 9.2, "ε2": 31}, "dip_in_reflectance": {"wavelength_nm": 450, "reflectance_percent": 47}, "interband_ε2": {"0.5 eV": 45, "0.75 eV": 41, "1 eV": 42, "1.25 eV": 30, "1.5 eV": 28, "2 eV": 31, "3 eV": 18, "5 eV": 15}, "colour_CIELAB": {"L*": 79, "a*": -1, "b*": 8, "C*": 8}, "sunlight_absorbed_by_an_opaque_piece_percent": 44, "daylight_through_a_10_nm_film_percent": 17, "width_of_hyperbolic_range_eV": 0.0, "absorption_of_a_small_sphere_in_water_um2_per_um3": {"400 to 700 nm": 10, "700 to 1350 nm": 3.7}, "mean_interband_ε2_from_800_to_2500_nm": 38}, "ground_state": {"method": "r²SCAN+rVV10", "program": "dft", "energy_above_hull_meV_per_atom": 106, "magnetic_order": "none"}, "notes_on_the_results": {"notes": ["The free electrons' plasma energy is 2.98 eV (3.2 across c and 2.4 along c). The plasmon is given for light polarised across c, where the crystal conducts best. That polarisation's ε₁ first rises through zero at 0.37 eV, but with an ε₂ of 44 that is too damped to count as a plasmon. The lowest zero that is sharp, or has little loss, is the plasmon at 20.42 eV.", "Up to 8 eV, the mean ε₂ of the transitions between bands has local peaks of 47 at 0.6 eV and 22 at 3.6 eV. For light polarised across c, the ε₂ of the transitions between bands is already over 1 at 0.3 eV, the lowest energy that is looked at, so no onset is given. A clear window, in which it stays under 1 just above the plasmon, is looked for only where the plasmon lies under 5 eV.", "At 633 nm, depending on the polarisation, it reflects 60% across c and 51% along c, a contrast of 8 points by the unrounded values.", "The absorption of a small sphere of it in water has no strong, clear peak between 0.5 and 5 eV, but rises to 36 μm² per μm³ by 5 eV. The sphere's plasmon needs ε₁ near −3.5 and a small ε₂.", "From 3.69 eV to 4.21 eV, ε₁ is negative for one polarisation and positive for another, and that is the widest of several such stretches. But to count as hyperbolic it has to be larger in size than ε₂ in both, and no such range is 0.05 eV wide. Within that stretch it comes nearest at 3.86 eV, where ε is −0.97 + 19i across c and 1.1 + 22i along c."]}, "run_times": {"this_property": ["r²SCAN+rVV10 single point with independent-particle optics (6 atoms, 486 k-points, 98 bands, k·p interpolation between the k-points): 60 s on 4 vCPUs (AMD EPYC)."]}}